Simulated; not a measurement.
{"formula": "La3Pd4Au2", "space_group": "C2/m", "property": "orbital make-up of the electronic states", "method": {"name": "r²SCAN, with Löwdin's projections of the states", "program": "our DFT code", "known_error": "In our tests on 61 crystals, our DFT code and VASP agreed within 0.05 eV on a centre and 1 point on a share nine times in ten, but another choice of orbitals often changes a share by 10 to 60% of itself, and typically moves a centre by 0.1 eV, or by 0.3 for an early metal's d and 0.7 for a metal's p."}, "notes": ["Our DFT code projects the states on free atoms' orbitals, made orthogonal by Löwdin's method, and our own script averages over energy, so counts and shares are approximate.", "A shell's centre is the mean energy of the middle 80% of its filled states, over all its element's atoms, and its marks are the means around their 10% and 90% points. Its count includes its share of the bonds, so a formally empty shell has one too.", "Energies are from the Fermi level, and states are counted down to −12 eV, or −17 for La 5d. A shell may have gaps between its marks, so its centre is a mean and needn't be a level. Weight in a distant band can pull a mark far out, and the centre too.", "Densities of states are of both spins, and are converged to about 5%, except beside narrow peaks and in dips. Those at the Fermi level are averaged over about 0.1 eV, so beside a steep edge they take in its tail.", "The rest of the states lies in shells that aren't named, such as most elements' outer s, or in no orbital, as between the atoms. Most metals' empty p shells aren't projected on, so their neighbours' counts and shares take in part of that weight.", "The d shell of La is wide enough to take in part of the neighbours' states, so its weight in the filled states and at the Fermi level can be too high.", "The f shell of La is empty in the free atom, so its count is mixed in from other states, and its weight in the filled states and at the Fermi level depends much on the projection.", "These states are calculated without spin–orbit coupling, which would split Au 5d."], "values": {"filled_shells": {"La 5d": {"electrons_per_atom": 2.0, "centre_eV": -2.67, "lower_mark_eV": -5.2, "upper_mark_eV": -0.4}, "La 4f": {"electrons_per_atom": 0.2, "centre_eV": -2.36, "lower_mark_eV": -4.8, "upper_mark_eV": -0.4}, "Pd 4d": {"electrons_per_atom": 9.3, "centre_eV": -2.86, "lower_mark_eV": -4.4, "upper_mark_eV": -1.7}, "Au 5d": {"electrons_per_atom": 9.6, "centre_eV": -4.76, "lower_mark_eV": -5.4, "upper_mark_eV": -2.7}}, "states_at_the_fermi_level_per_eV_per_atom": 0.47, "mean_states_per_eV_per_atom_in_ranges_from_the_fermi_level": {"−1.5 to 0 eV": 0.43, "−0.3 to 0 eV": 0.42, "0 to 0.3 eV": 0.55, "0 to 1.5 eV": 0.74}, "shares_at_the_fermi_level_percent": {"La 5d": 49, "Pd 4d": 14, "La 4f": 5, "Au 5d": 3, "the rest": 28}, "states_at_the_fermi_level_per_eV_per_atom_of_its_element": {"La 5d": 0.69, "La 4f": 0.063, "Pd 4d": 0.15, "Au 5d": 0.073}}, "structure": {"cell": {"a": 11.358, "b": 4.337, "c": 9.271, "beta": 114.99}, "sites": [["La", "2a", 0, 0, 0], ["La", "4i", 0.3519, 0, 0.3141], ["Pd", "4i", 0.0804, 0, 0.4283], ["Pd", "4i", 0.2893, 0, 0.9467], ["Au", "4i", 0.3641, 0, 0.7054]], "relaxed_in": "r²SCAN", "starting_structure": "a calculated one from the Alexandria database"}, "ground_state": {"method": "r²SCAN", "program": "our DFT code", "energy_above_hull_meV_per_atom": 49, "magnetic_order": "none"}, "notes_on_the_results": {"notes": ["Within 1.5 eV of the Fermi level the density of states, per eV and atom and averaged over about 0.1 eV, is highest (1.23) at the upper end of that range. Within 1.5 eV of the Fermi level it is lowest (0.38) at −0.30 eV."]}, "run_times": {"this_property": ["Our DFT code, r²SCAN single point with density of states (9 atoms, 9×9×9 k-mesh, 17×17×17 k-mesh for the density of states): 2.2 min on 16 vCPUs (AMD EPYC)."]}}